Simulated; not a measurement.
{"formula": "Sr3YPt8", "space_group": "R3m", "property": "plasma frequency and Fermi velocity", "method": {"name": "r²SCAN", "program": "The DFT code and BoltzTraP2 26.3.1", "known_error": "In our tests on 28 metals, its plasma frequencies missed the measured ones by 13% in the median and were mostly too high, most of all in the magnets Fe and FeSn, at 1.7 and 2.6 times the measured."}, "notes": ["BoltzTraP2 interpolated the bands from 98 irreducible k-points. The sums over the Fermi surface are at 300 K, without spin–orbit coupling. The plasma frequency is Drude's, unscreened. All electrons are taken to have one mean free path λ, which isn't calculated. Correlations that make electrons heavier are left out."], "values": {"plasma_frequency_eV": 4.02, "rms_fermi_velocity_1e5_m_per_s": 3.7, "resistivity_times_mean_free_path_1e-16_ohm_m2": 12.6, "lowest_plasma_frequency_eV": 3.99, "highest_plasma_frequency_eV": 4.09, "resistivity_times_mean_free_path_along_best_axis_1e-16_ohm_m2": 12.6, "resistivity_times_mean_free_path_along_worst_axis_1e-16_ohm_m2": 12.6}, "structure": {"cell": {"a": 5.501, "c": 26.919}, "sites": [["Sr", "3a", 0, 0, 0], ["Sr", "3a", 0, 0, 0.1244], ["Sr", "3a", 0, 0, 0.497], ["Y", "3a", 0, 0, 0.6226], ["Pt", "3a", 0, 0, 0.3108], ["Pt", "3a", 0, 0, 0.8112], ["Pt", "9b", 0.165, 0.835, 0.8966], ["Pt", "9b", 0.1685, 0.8315, 0.3921]], "relaxed_in": "r²SCAN", "starting_structure": "a calculated one from the Alexandria database"}, "ground_state": {"method": "r²SCAN", "program": "dft", "energy_above_hull_meV_per_atom": 31, "magnetic_order": "none"}, "notes_on_the_results": {"notes": ["The plasma frequency is 3.99 eV in the ab plane and 4.09 along c, with a root mean square of 4.02. On their own k-mesh, these sums have 0.88 states per eV and atom at the Fermi level."]}, "run_times": {"this_property": ["r²SCAN single point with band energies (12 atoms, 196 k-points, bands at 42 k-points): 36 s on 4 vCPUs (AMD EPYC).", "r²SCAN single point with band energies, 2 runs (12 atoms, 196 k-points): 13 s (bands at 98 k-points) and 36 s (bands at 320 k-points) on 16 vCPUs (AMD EPYC).", "BoltzTraP2, band interpolation and Boltzmann transport, 2 runs (12 atoms, 8 bands): 4 s (42 irreducible k-points) and 5 s (98 irreducible k-points) on 4 vCPUs (AMD EPYC).", "Together these used 16 vCPU-minutes."]}}